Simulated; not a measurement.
{"formula": "Mn2B", "space_group": "I4/mcm", "property": "relaxed structure and formation energy", "method": {"name": "r²SCAN", "program": "dft", "known_error": "On magnetic metals in our tests, it missed measured formation enthalpies by 0.08 eV per atom and volumes by 2% on average."}, "notes": ["A learned potential took the relaxation's first steps, and DFT finished it. No distortion of lower symmetry was looked for, except any that an order of spins or orbitals brings, so the crystal may be unstable against one.", "The hull is built from a list of measured and predicted phases of these elements, in the same method. Most of those were relaxed by a learned potential and then loosely by DFT, which in a few left the potential's cell as it was.", "In our tests the cohesive energies of 22 transition metals missed by 0.4 eV per atom on average, and a compound carries its elements' errors in proportion.", "The states at the Fermi level are averaged over about 0.1 eV.", "The formation energy is relative to antiferromagnetic δ-Mn (lower in r²SCAN than its usual form) and α-rhombohedral B.", "r²SCAN can give a metal moments that are too large, or that the real one lacks, and can choose the wrong order."], "caution": "Some of these results are doubtful; see the notes after them.", "values": {"formation_energy_eV_per_atom": -0.273, "energy_above_hull_meV_per_atom": 40, "cohesive_energy_eV_per_atom": 4.49, "band_gap_eV": 0.0, "states_at_fermi_level_per_eV_per_atom": 0.3, "unenhanced_sommerfeld_coefficient_mJ_per_K2_per_mol_of_atoms": 0.71, "density_g_per_cm3": 7.3, "volume_Å3_per_atom": 9.16, "magnetic_order": "ferrimagnetic", "kind_of_order_is_decided_in_this_method": true, "net_moment_μB_per_formula_unit": 0.07, "dimensions_of_bonding": 3, "is_polar": false, "nearest_neighbours_Å": {"B–B": 2.11, "Mn–B": 2.18}, "neighbours": {"Mn": "4 B at 2.18 Å and 11 Mn at 2.34 to 2.70 Å", "B": "2 B at 2.11 Å and 8 Mn at 2.18 Å"}, "lowest_mixture_of_other_formulas": [{"formula": "MnB", "space_group": "Pnma", "share_of_atoms": 0.667, "formation_energy_eV_per_atom": -0.468, "structure_is_from": "the Materials Project"}, {"formula": "Mn", "share_of_atoms": 0.333}], "energy_above_that_mixture_meV_per_atom": 40}, "measured": ["Measured at an unlisted temperature: a = 5.148 Å and c = 4.208 Å (Acta Chemica Scandinavica, 1950; COD 1511237). The relaxed volume is 1.5% smaller. In the measured cell, the relaxed fractional coordinates put every atom within 0.01 Å of its measured place.", "Measured on Mn2B (phase not stated): Sommerfeld coefficient 4.587 mJ/(K²·mol of atoms).", "Measured on Mn2B (phase not stated): band gap 0 eV (a metal, no gap).", "Measured: density 7.18 g/cm³ (tetragonal, theoretical density from lattice).", "Measured: density 7.19 g/cm³ (CuAl2 type, X-ray density, X-ray diffraction).", "Measured: density 7.18 g/cm³ (tetragonal, theoretical density).", "Measured: formation enthalpy -91.6 kJ/mol (tetragonal, 298 K).", "Measured: volume 9.29 Å³/atom (diffraction)."], "structure": {"cell": {"a": 5.097, "c": 4.229}, "sites": [["Mn", "8h", 0.1625, 0.6625, 0], ["B", "4a", 0, 0, 0.25]], "relaxed_in": "r²SCAN", "before_relaxation": {"source": "a measured one from the Crystallography Open Database", "space_group": "I4/mcm", "cell": {"a": 5.148, "c": 4.208}, "sites": [["Mn", "8h", 0.163, 0.663, 0], ["B", "4a", 0, 0, 0.25]]}}, "notes_on_the_results": {"notes": ["Another structure of this formula, one built by analogy in space group Fddd, lies 3 meV per atom below the crystal, which counts as a tie, and has nearly the same volume.", "The relaxed crystal is itself among the listed phases, one from the Materials Project, and the Materials Project or the COD lists a sample in its space group.", "In its magnetic order, a distortion strains the crystal by up to 1.0% and shifts atoms by up to 0.01 Å, which is averaged out in the structure that is given."]}, "run_times": {"relaxation_and_ground_state": ["r²SCAN single point, 23 runs: from 5 s (6 atoms, 768 k-points, light settings) to 3.5 min (6 atoms, 12×12×12 k-mesh, spin-polarised) on 4 vCPUs, summing to 20 min.", "r²SCAN single point (12 atoms, 384 k-points, spin-polarised, light settings): 58 s on 16 vCPUs (Intel Xeon).", "r²SCAN relaxation, with its SCF unconverged (6 atoms, 9×9×9 k-mesh, spin-polarised, 1 step): 1.9 min on 4 vCPUs (Intel Xeon).", "r²SCAN relaxation, 4 runs (6 atoms, 9×9×9 k-mesh, spin-polarised): from 71 s (7 steps) to 5.4 min (18 steps) on 16 vCPUs, summing to 9.8 min.", "r²SCAN single point with band energies (6 atoms, 12×12×12 k-mesh, bands at 621 k-points, spin-polarised): 61 s on 16 vCPUs (AMD EPYC).", "Together these used 4.6 vCPU-hours."]}}